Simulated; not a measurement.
{"formula": "Cd5SeS4", "space_group": "R3m", "property": "point defect", "of": {"defect": "interstitial H"}, "method": {"name": "HSE06 supercell at one k-point, with the atoms held where r²SCAN+rVV10 left them after a search in PBEsol, and corrected for its size", "program": "VASP 6.6.1, with our DFT code for the band gap and the permittivities, and pydefect 0.10.1 for the correction", "known_error": "Hydrogen's levels were 0.09 eV from measured ones on average in eight semiconductors."}, "notes": ["Only a few of its possible places were calculated, so a lower one may have been missed. Only the nearest neighbours are listed, so longer bonds may be left out.", "A shallow level's depth isn't the hybrid's own, since the model takes its mass and permittivity from the study in r²SCAN.", "The remaining notes are on the crystal's structure and ground state.", "The gap in r²SCAN+rVV10 is typically 20 to 30% too narrow, by our tests."], "values": {"host_band_gap_eV": 1.71, "stable_charges": [1, 0], "transition_levels": [{"charges": "+1/0", "above_valence_band_eV": 1.69, "below_conduction_band_eV": 0.02, "kind": "shallow donor"}]}, "structure": {"cell": {"a": 4.171, "c": 51.133}, "sites": [["Cd", "3a", 0, 0, 0], ["Cd", "3a", 0, 0, 0.1965], ["Cd", "3a", 0, 0, 0.3987], ["Cd", "3a", 0, 0, 0.5955], ["Cd", "3a", 0, 0, 0.7976], ["Se", "3a", 0, 0, 0.6471], ["S", "3a", 0, 0, 0.0494], ["S", "3a", 0, 0, 0.2461], ["S", "3a", 0, 0, 0.4483], ["S", "3a", 0, 0, 0.8472]], "relaxed_in": "r²SCAN+rVV10", "starting_structure": "a calculated one from the Alexandria database"}, "ground_state": {"method": "r²SCAN+rVV10", "program": "our DFT code", "energy_above_hull_meV_per_atom": 7, "magnetic_order": "none"}, "notes_on_the_results": {"notes": ["Charges from +1 to −1 were calculated, in a supercell of 70 atoms whose images lie 11.0 Å apart. There, at one k-point, VASP relaxed twelve defect structures with PBEsol, and then, with r²SCAN+rVV10, the best at each charge that the defect held. A relaxation stops, often at its first step in the second functional, once it is predicted to gain under 4 meV more in the first or 8 meV in the second, and that gain is counted. One that runs out of steps may have up to 50 meV left. The size correction (after Kumagai and Oba) uses a static permittivity of 9.1 to 9.2 by axis.", "VASP then ran HSE06 on three of the defect's structures and on the perfect cell, with the atoms held. Those are the states that were stable in r²SCAN or might become so, and the hybrid hasn't tested any other charge. The valence-band top is the perfect cell's highest level, moved by r²SCAN's step from its k-point to the true top, and the gap of 1.7 eV is HSE06's by our DFT code.", "As the Fermi level rises through the gap, the defect's charge goes from +1 to 0. (+1/0) is shallow: no deeper state of its electron was found, and a hydrogen-like model with a calculated band mass of 0.15 free-electron masses binds it by roughly 0.024 eV. No negative state was found to be stable in the gap (though the crossing (+1/−1) lies only 0.08 eV inside the conduction band).", "Counting from the valence-band top, the study from r²SCAN+rVV10's energies, in the same gap, has (+1/−1) at 1.58 eV.", "At a charge of +1, it has 1 S at 1.33 Å."]}, "run_times": {"this_property": ["Our DFT code, r²SCAN single point, 2 runs (10 atoms): 5 s (49 k-points) and 12 s (196 k-points) on 4 vCPUs (Intel Xeon).", "Our DFT code, r²SCAN single point with band energies, 3 runs (10 atoms): from 11 s (100 k-points, bands at 4 k-points) to 26 s (49 k-points, bands at 3 k-points) on 4 vCPUs (Intel Xeon), summing to 53 s.", "Our DFT code, HSE06 single point (10 atoms, 100 k-points): 60 s on 16 vCPUs (Intel Xeon).", "Our DFT code, r²SCAN DFPT Γ-point phonons, permittivity and Born charges with their ground state (10 atoms, 121 k-points, 864-point k-mesh for the field's response in a reduced basis): 24 min on 16 vCPUs (Intel Xeon).", "pydefect, finite-size charge corrections, 14 runs: 2 to 3 s each on 4 vCPUs (Intel Xeon), summing to 33 s.", "Its runs, timed or not, include those on the perfect crystal, and the semilocal search for the defect's structures."]}}